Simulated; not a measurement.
{"material": "amorphous SiO₂/largely crystalline HfO₂ with an oxide layer of 50% Ac and 50% Zr", "family": "dipole layers between amorphous silica and largely crystalline hafnia", "design": {"dopant": "Zr", "codopant": "Ac", "share": 50}, "added_cations_1e14_per_cm2": {"Ac": 3.63, "Zr": 3.63}, "method": "Learned potentials made this structure. NEP89 quenched the two films, and PET-MAD relaxed them, and then, with every mass set to 25 u, melted the middle of the stack at 5000 K, held it at 3200 K for 4.5 ps, cooled it to 1400 K in 9 ps and then to 100 K, and relaxed it. r²SCAN at 500 eV (PAW, Γ point, dipole correction) then relaxed it for up to 12 steps, towards 0.12 eV/Å. Atoms tagged 0 stayed where the potentials put them, and those tagged 2 moved as one body. The undoped stacks' and crystalline oxides' values were calculated beforehand in the DFT code, with the same PAW files. A threshold shift is the vacuum step of a blank, which is the same stack with a layer of HfO₂, less this stack's.", "check_against_measurements": "This method missed its check: for six elements, differences between mean shifts were 0.32 V off, where 0.25 was allowed and predicting no change gives 0.44. That supports a large change's direction, and not its size. The other quantities are unchecked. No measured shift was compared for Ac. No measured shift was compared for Zr.", "limits": "There is no silicon channel, gate metal or fixed charge, and the layer was put at the interface by hand. The potentials have no explicit long-range electrostatics. PET-MAD's energies favour large dipoles more than r²SCAN's do, so it probably exaggerates differences between layers. The slab's free faces can set its gap. The melt's height is fixed by an assumed volume for each oxide, which the added thickness mostly repeats.", "note": "This is one small glass. Its step scatters from glass to glass by 0.6 to 1.2 V, depending on the layer, so only the mean of many is a prediction. A state's shares are as the DFT code divides it among the atoms, and another division would give other shares.", "zero_of_the_shifts": "The blank only adds HfO₂ to HfO₂, which should shift nothing, yet its vacuum step lies 0.26 ± 0.05 V from that of the stack with no layer, for an unknown cause. So the zero of these shifts is unsure by about that much, and those from the blank were mostly more negative than the measured ones.", "threshold_shift_of_all_cells_V": {"mean": -0.488, "standard_error": 0.071, "cells": 126, "mean_from_the_stack_with_no_layer": -0.225}, "r2SCAN": {"vacuum_step_hafnia_less_silica_eV": -1.164, "slab_gap_eV": 4.345, "highest_filled_state_shares": {"O": 0.95, "Si": 0.0, "Hf": 0.04, "Ac": 0.0, "Zr": 0.0}, "lowest_empty_state_shares": {"O": 0.34, "Si": 0.0, "Hf": 0.08, "Ac": 0.07, "Zr": 0.5}, "threshold_shift_V": -0.627, "largest_force_left_eV_per_angstrom": 0.059, "dopants": {"Ac": {"effective_coordination_number": 5.17, "oxygen_bond_angstrom": 2.511, "share_of_its_oxygens_on_Si": 0.43, "share_of_its_oxygens_on_Hf": 0.52}, "Zr": {"effective_coordination_number": 5.9, "oxygen_bond_angstrom": 2.122, "share_of_its_oxygens_on_Si": 0.05, "share_of_its_oxygens_on_Hf": 0.81}}, "Si_O_Si_bridges": 44, "oxygens_on_one_Si": 8, "O_O_bonds": 0}, "structure_from_the_learned_potentials": {"cell_angstrom": [10.5, 10.5, 29.0], "elements": "O O Si O Si O Si O O O O Si O Si O O Si O O O O O O Si O O O O Si O O O Si Si Si O O Si O O Si O Si O O Si Si O O Si O Si Si O Si Si O O O O O O O O O O O Si O O Si Si Hf O O Hf O Hf Hf O O O O O O Hf O Hf O O O O O Hf Hf O Hf Hf O O Hf Hf O O Hf Hf Hf O O Hf O Hf O O O O O O Hf Hf O O O Hf O Hf O O O O O O O O O O O O Hf O O O Hf Hf Ac O Zr Zr Zr O O Ac O O O O O O O O Ac Zr O Ac O O", "tags": "1110001100010010101011111100111101111010010011000101000010111001101101012222221122122222112122221221112112112121112222121212112111211111211211211111111111111111111111", "positions_angstrom": [[6.975, 3.204, 10.638], [3.28, 5.669, 9.891], [0.103, 7.363, 12.161], [10.055, 2.446, 8.803], [4.059, 4.326, 5.853], [10.076, 6.903, 7.645], [2.494, 6.944, 10.567], [8.7, 9.964, 12.733], [9.13, 8.247, 5.766], [6.52, 6.773, 7.608], [8.006, 0.011, 5.698], [4.609, 9.215, 10.436], [5.602, 4.932, 5.787], [1.937, 6.441, 5.545], [1.314, 7.385, 9.554], [5.473, 0.71, 6.436], [6.196, 6.198, 13.342], [7.048, 4.171, 7.84], [6.958, 7.172, 12.259], [9.766, 10.467, 7.551], [9.117, 0.344, 10.075], [5.377, 8.2, 9.436], [4.157, 0.171, 9.797], [3.244, 1.425, 9.319], [3.592, 3.034, 9.52], [9.372, 6.5, 11.503], [3.003, 5.303, 5.007], [2.064, 6.485, 7.171], [9.694, 10.226, 11.485], [7.014, 2.141, 13.307], [1.309, 4.352, 8.858], [1.586, 6.625, 11.91], [3.913, 1.186, 6.28], [7.877, 6.806, 10.963], [7.492, 4.302, 9.48], [5.515, 9.611, 11.669], [10.488, 7.483, 13.756], [9.46, 9.825, 6.061], [6.99, 5.672, 10.193], [7.665, 1.368, 7.893], [1.809, 9.397, 5.803], [7.975, 7.93, 9.78], [6.841, 5.403, 6.785], [6.835, 9.361, 7.812], [0.059, 8.836, 11.417], [10.496, 3.752, 9.583], [6.793, 7.977, 8.667], [0.389, 10.054, 5.277], [3.007, 0.001, 5.57], [3.691, 2.156, 13.267], [3.948, 2.685, 5.561], [2.957, 4.408, 8.863], [1.074, 7.456, 8.006], [0.328, 6.162, 5.24], [9.141, 1.09, 8.567], [9.542, 6.713, 6.118], [6.499, 4.619, 12.969], [3.537, 4.511, 7.334], [2.266, 2.328, 12.561], [4.812, 2.633, 12.176], [9.11, 4.575, 9.529], [3.166, 1.264, 7.725], [1.465, 8.93, 7.366], [0.392, 3.309, 11.093], [3.354, 8.264, 10.895], [2.218, 7.992, 5.041], [0.217, 0.843, 12.138], [6.374, 3.153, 12.206], [8.254, 5.712, 6.005], [1.838, 1.264, 10.128], [6.946, 0.243, 6.942], [1.188, 1.939, 11.455], [9.953, 9.023, 23.555], [2.949, 2.525, 21.987], [8.198, 4.929, 23.982], [8.202, 1.115, 22.467], [9.947, 2.528, 21.984], [4.7, 1.115, 22.47], [6.322, 7.81, 16.313], [6.582, 1.507, 18.229], [2.95, 7.773, 21.97], [1.201, 10.167, 23.987], [4.73, 9.222, 19.968], [8.204, 10.172, 23.988], [9.951, 5.246, 22.168], [6.452, 9.024, 23.559], [6.45, 10.5, 22.178], [1.203, 6.361, 22.45], [4.447, 4.056, 16.683], [10.112, 4.072, 18.346], [4.698, 10.171, 23.993], [1.195, 9.137, 19.734], [9.956, 7.774, 21.968], [2.952, 3.779, 23.568], [6.45, 3.782, 23.563], [8.199, 2.486, 23.939], [2.887, 2.845, 19.972], [9.949, 3.78, 23.566], [9.952, 10.5, 22.172], [8.214, 1.489, 20.361], [3.388, 10.139, 15.569], [1.131, 5.403, 18.908], [4.702, 2.484, 23.944], [6.424, 4.347, 18.32], [6.508, 8.064, 19.757], [1.201, 1.114, 22.466], [9.901, 2.657, 19.961], [1.181, 6.708, 20.405], [1.201, 7.725, 23.926], [9.912, 8.031, 19.839], [1.201, 4.923, 23.984], [4.493, 5.301, 18.328], [8.405, 4.242, 16.514], [1.127, 3.568, 15.933], [6.451, 5.247, 22.162], [8.204, 7.731, 23.921], [6.446, 2.526, 21.983], [2.953, 5.244, 22.17], [3.028, 8.09, 19.758], [8.202, 6.364, 22.448], [2.722, 6.634, 18.383], [4.702, 4.928, 23.984], [8.196, 6.707, 20.301], [2.951, 9.022, 23.558], [1.156, 1.325, 20.256], [4.768, 0.291, 18.535], [1.197, 2.48, 23.94], [4.812, 6.689, 20.026], [6.247, 9.398, 17.962], [5.04, 9.002, 15.292], [6.453, 7.776, 21.969], [3.096, 9.562, 17.961], [1.167, 3.943, 20.329], [10.159, 9.596, 17.535], [10.057, 1.538, 18.216], [4.531, 1.111, 16.521], [4.704, 7.73, 23.921], [8.303, 9.22, 19.513], [6.497, 2.803, 19.855], [2.951, 10.498, 22.174], [2.897, 1.604, 18.378], [4.747, 1.403, 20.262], [4.701, 6.362, 22.449], [1.249, 0.174, 18.369], [2.991, 6.475, 14.947], [1.686, 0.774, 16.213], [9.879, 2.903, 16.627], [8.258, 5.305, 18.488], [2.889, 2.745, 16.52], [7.01, 6.943, 18.071], [2.134, 8.642, 15.155], [10.275, 9.487, 14.947], [6.84, 6.603, 14.789], [8.571, 1.384, 16.077], [3.874, 0.616, 13.828], [4.7, 6.662, 16.721], [3.732, 3.075, 14.588], [10.018, 6.64, 18.372], [2.629, 4.132, 18.25], [4.609, 6.438, 13.403], [6.405, 3.004, 15.855], [8.191, 10.415, 17.67], [8.236, 3.972, 20.024], [6.504, 10.208, 13.517], [4.605, 3.909, 19.943], [7.934, 9.221, 15.98]]}, "structure_after_r2SCAN": {"cell_angstrom": [10.5, 10.5, 29.0], "elements": "O O Si O Si O Si O O O O Si O Si O O Si O O O O O O Si O O O O Si O O O Si Si Si O O Si O O Si O Si O O Si Si O O Si O Si Si O Si Si O O O O O O O O O O O Si O O Si Si Hf O O Hf O Hf Hf O O O O O O Hf O Hf O O O O O Hf Hf O Hf Hf O O Hf Hf O O Hf Hf Hf O O Hf O Hf O O O O O O Hf Hf O O O Hf O Hf O O O O O O O O O O O O Hf O O O Hf Hf Ac O Zr Zr Zr O O Ac O O O O O O O O Ac Zr O Ac O O", "tags": "1110001100010010101011111100111101111010010011000101000010111001101101012222221122122222112122221221112112112121112222121212112111211111211211211111111111111111111111", "positions_angstrom": [[7.14, 3.312, 10.549], [3.329, 5.682, 9.872], [0.21, 7.468, 12.145], [10.055, 2.446, 8.803], [4.059, 4.326, 5.853], [10.076, 6.903, 7.645], [2.548, 6.967, 10.529], [8.836, 10.043, 12.681], [9.13, 8.247, 5.766], [6.52, 6.773, 7.608], [8.006, 0.011, 5.698], [4.641, 9.244, 10.426], [5.602, 4.932, 5.787], [1.937, 6.441, 5.545], [1.318, 7.335, 9.546], [5.473, 0.71, 6.436], [6.226, 6.47, 13.178], [7.048, 4.171, 7.84], [7.057, 7.375, 12.108], [9.766, 10.467, 7.551], [9.177, 0.379, 10.072], [5.399, 8.187, 9.453], [4.198, 0.198, 9.771], [3.288, 1.448, 9.308], [3.672, 3.046, 9.5], [9.48, 6.608, 11.485], [3.003, 5.303, 5.007], [2.064, 6.485, 7.171], [9.828, 10.295, 11.449], [7.238, 2.502, 13.193], [1.371, 4.319, 8.836], [1.676, 6.672, 11.903], [3.913, 1.186, 6.28], [8.003, 6.923, 10.89], [7.6, 4.402, 9.41], [5.537, 9.642, 11.647], [10.697, 7.64, 13.735], [9.46, 9.825, 6.061], [7.118, 5.767, 10.136], [7.665, 1.368, 7.893], [1.809, 9.397, 5.803], [8.071, 8.001, 9.672], [6.841, 5.403, 6.785], [6.835, 9.361, 7.812], [0.205, 8.92, 11.359], [10.523, 3.775, 9.523], [6.793, 7.977, 8.667], [0.389, 10.054, 5.277], [3.007, 0.001, 5.57], [3.815, 2.427, 13.053], [3.948, 2.685, 5.561], [3.006, 4.407, 8.867], [1.074, 7.456, 8.006], [0.328, 6.162, 5.24], [9.141, 1.09, 8.567], [9.542, 6.713, 6.118], [6.523, 4.877, 12.812], [3.537, 4.511, 7.334], [2.376, 2.616, 12.367], [4.994, 2.77, 11.973], [9.208, 4.686, 9.376], [3.166, 1.264, 7.725], [1.465, 8.93, 7.366], [0.336, 3.354, 11.056], [3.342, 8.328, 10.814], [2.218, 7.992, 5.041], [0.358, 0.912, 12.133], [6.505, 3.403, 12.079], [8.254, 5.712, 6.005], [1.861, 1.334, 10.082], [6.946, 0.243, 6.942], [1.246, 2.053, 11.401], [10.189, 9.718, 23.18], [3.185, 3.22, 21.611], [8.434, 5.624, 23.607], [8.437, 1.81, 22.092], [10.183, 3.222, 21.608], [4.936, 1.81, 22.095], [6.467, 8.242, 15.999], [6.786, 2.062, 17.897], [3.185, 8.468, 21.595], [1.437, 10.862, 23.612], [4.929, 9.852, 19.665], [8.44, 10.866, 23.613], [10.187, 5.941, 21.792], [6.687, 9.719, 23.184], [6.685, 11.195, 21.803], [1.438, 7.056, 22.075], [4.608, 4.611, 16.312], [10.352, 4.676, 17.966], [4.933, 10.866, 23.618], [1.45, 9.785, 19.447], [10.192, 8.468, 21.592], [3.187, 4.474, 23.193], [6.686, 4.477, 23.188], [8.434, 3.18, 23.564], [3.099, 3.483, 19.604], [10.185, 4.474, 23.19], [10.188, 11.195, 21.796], [8.455, 2.147, 19.984], [3.534, 10.496, 15.417], [1.33, 6.023, 18.567], [4.938, 3.178, 23.568], [6.634, 4.905, 17.928], [6.706, 8.663, 19.416], [1.437, 1.809, 22.09], [10.135, 3.307, 19.585], [1.369, 7.369, 20.027], [1.436, 8.42, 23.551], [10.123, 8.709, 19.378], [1.437, 5.618, 23.608], [4.675, 5.878, 17.945], [8.659, 4.786, 16.171], [1.387, 4.113, 15.551], [6.687, 5.942, 21.787], [8.439, 8.426, 23.546], [6.682, 3.221, 21.608], [3.188, 5.938, 21.794], [3.244, 8.697, 19.393], [8.437, 7.059, 22.073], [2.916, 7.208, 18.046], [4.938, 5.623, 23.609], [8.448, 7.356, 19.932], [3.186, 9.717, 23.183], [1.392, 1.989, 19.92], [4.99, 0.886, 18.22], [1.432, 3.175, 23.565], [5.011, 7.309, 19.686], [6.408, 9.945, 17.639], [5.252, 9.509, 15.057], [6.689, 8.471, 21.594], [3.322, 10.109, 17.638], [1.385, 4.601, 20.001], [10.307, 10.102, 17.44], [10.372, 2.171, 17.874], [4.707, 1.619, 16.208], [4.94, 8.425, 23.546], [8.433, 9.857, 19.226], [6.715, 3.433, 19.477], [3.186, 11.193, 21.799], [3.136, 2.16, 18.076], [4.994, 2.051, 19.917], [4.937, 7.057, 22.073], [1.45, 0.787, 18.075], [2.863, 6.735, 14.606], [1.85, 1.239, 15.959], [10.123, 3.455, 16.253], [8.485, 5.889, 18.091], [3.124, 3.233, 16.192], [7.189, 7.489, 17.756], [2.284, 9.024, 14.987], [10.448, 9.858, 14.763], [6.91, 6.853, 14.609], [8.808, 1.894, 15.827], [3.94, 0.911, 13.612], [4.83, 7.212, 16.417], [3.912, 3.457, 14.275], [10.225, 7.248, 17.968], [2.809, 4.706, 17.893], [4.65, 6.696, 13.193], [6.625, 3.558, 15.552], [8.31, 10.949, 17.355], [8.461, 4.613, 19.644], [6.605, 10.623, 13.324], [4.823, 4.53, 19.589], [8.118, 9.675, 15.726]]}, "run_times": ["melt and quench of 2 cells with the learned potential PET-MAD, 64 runs (166 atoms): 3,029 to 5,940 s each on 4 vCPUs (AMD EPYC, Intel Xeon).", "r²SCAN relaxation, 128 runs (166 atoms): 300 to 3,095 s each on 16 vCPUs (AMD EPYC, Intel Xeon).", "HSE06 single point, 4 runs (166 atoms): 790 to 1,558 s each on 16 vCPUs (AMD EPYC, Intel Xeon)."]}